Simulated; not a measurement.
{"formula": "Rb3TaTe4", "space_group": "I-43m", "property": "relaxed structure and formation energy", "method": {"name": "r²SCAN+rVV10", "program": "dft"}, "notes": ["A learned potential took the relaxation's first steps, and DFT finished it. No distortion of lower symmetry was looked for, except any that an order of spins or orbitals brings, so the crystal may be unstable against one.", "The values with spin–orbit coupling rest on a further run, with no atom moved. All the others leave it out.", "The hull is built from a list of measured and predicted phases of these elements, in the same method. Most of those were relaxed by a learned potential and then loosely by DFT, which in a few left the potential's cell as it was.", "In our tests the cohesive energies of 22 transition metals missed by 0.4 eV per atom on average, and a compound carries its elements' errors in proportion.", "The formation energy is relative to bcc Rb, bcc Ta and trigonal Te.", "The gap in r²SCAN+rVV10 is typically 20 to 30% too narrow, by our tests.", "With spin–orbit coupling a gap in r²SCAN+rVV10 is usually too narrow, so it needn't be nearer the real one than the gap without."], "structure": {"cell": {"a": 8.732}, "sites": [["Rb", "6b", 0, 0.5, 0.5], ["Ta", "2a", 0, 0, 0], ["Te", "8c", 0.1736, 0.1736, 0.1736]], "relaxed_in": "r²SCAN+rVV10", "before_relaxation": {"source": "a calculated one, made by putting other elements into a structure from the Materials Project or the Crystallography Open Database and relaxing it with the learned potential PET-OMat", "space_group": "I-43m", "cell": {"a": 8.97}, "sites": [["Rb", "6b", 0, 0.5, 0.5], ["Ta", "2a", 0, 0, 0], ["Te", "8c", 0.1701, 0.1701, 0.1701]]}}, "values": {"formation_energy_eV_per_atom": -0.936, "energy_above_hull_meV_per_atom": 42, "cohesive_energy_eV_per_atom": 3.54, "band_gap_eV": 1.59, "gap_is_direct": true, "least_direct_gap_eV": 1.59, "density_g_per_cm3": 4.73, "volume_Å3_per_atom": 41.61, "magnetic_order": "none", "formation_energy_with_spin_orbit_eV_per_atom": -0.934, "band_gap_with_spin_orbit_eV": 1.44, "least_direct_gap_with_spin_orbit_eV": 1.44, "dimensions_of_bonding": 3, "is_polar": false, "nearest_neighbours_Å": {"Ta–Te": 2.63, "Rb–Te": 3.57}, "neighbours": {"Rb": "8 Te (4 at 3.57 and 4 at 4.31 Å) [RbTe₈ triangular dodecahedron]", "Ta": "4 Te at 2.63 Å [TaTe₄ tetrahedron]", "Te": "1 Ta at 2.63 Å and 6 Rb (3 at 3.57 and 3 at 4.31 Å)"}, "lowest_mixture_of_other_formulas": [{"formula": "Rb2TaTe3", "space_group": "P-1", "share_of_atoms": 0.75, "formation_energy_eV_per_atom": -0.865, "structure_is_from": "OQMD"}, {"formula": "Rb2Te2", "space_group": "Pbam", "share_of_atoms": 0.25, "formation_energy_eV_per_atom": -1.033, "structure_is_from": "the Materials Project"}], "energy_above_that_mixture_meV_per_atom": -29}, "notes_on_the_results": {"notes": ["The crystal lies 42 meV per atom above another structure of this formula, one built by analogy with a form of Rb₃TaO₄, in space group Pnma. That structure has a formation energy of −0.977 eV per atom and 41.7 Å³ per atom, and is listed with 32 atoms in its primitive cell. On its own mesh of k-points, that structure's gap is 1.8 eV in r²SCAN+rVV10.", "The relaxed crystal is itself among the listed phases, one from Alexandria.", "No moments survive from a start with parallel spins.", "The band gap is direct, at H."], "on_the_method": {"known_error": "On compounds with a large volume per atom in our tests, it missed measured formation enthalpies by 0.06 eV per atom and volumes by 1.7% on average. Its competing phases and elements may have used any of our builds. Put on one zero, their energies agreed within 0.13 meV per atom in nine of ten, but about one magnetic run in fifty ended in another state."}}, "run_times": {"relaxation_and_ground_state": ["r²SCAN+rVV10 single point, 2 runs (8 atoms, 3×3×3 k-mesh): 13 s (spin-polarised) and 13 s on 4 vCPUs (Intel Xeon).", "r²SCAN+rVV10 relaxation, 2 runs (8 atoms): 14 s (3×3×3 k-mesh, 5 steps) and 16 s (5×5×5 k-mesh, 2 steps) on 4 vCPUs (Intel Xeon).", "r²SCAN+rVV10 single point with band energies, 2 runs (8 atoms, 3×3×3 k-mesh): 9 s (bands at 2 k-points) and 16 s (bands at 20 k-points) on 4 vCPUs (Intel Xeon).", "r²SCAN+rVV10+SOC single point with band energies, 2 runs (8 atoms, 3×3×3 k-mesh): 9 s (bands at 8 k-points) and 16 s (with a search for the band edges over many further k-points) on 16 vCPUs (Intel Xeon).", "Together these used 12 vCPU-minutes."]}}